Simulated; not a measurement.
{"formula": "C12H13NO3RuSi", "space_group": "P-1", "property": "refractive index and optical absorption", "method": {"name": "r²SCAN+rVV10 by independent particles, moved to HSE06's gap, without excitons, local fields, phonons or spin–orbit coupling", "program": "dft", "known_error": "In our tests on three crystals of molecules or rare-gas atoms the refractive index was 6 to 9% too high, partly because their relaxed cells are denser than the measured ones."}, "notes": ["If this gap lies between the filled and the empty d levels of Ru, excitations within that shell can absorb light far below it.", "The onsets rest on HSE06's gap, which is too narrow in such crystals, and leave out excitons, which lower a real edge and so take back much of that error, or reverse it. In our two tests, that gap lay 0.3 and 0.4 eV above the measured edge of absorption.", "Coordinates of k are in the reciprocal axes of the conventional cell.", "The remaining notes are on the crystal's structure and ground state.", "In a crystal of molecules, the gap in r²SCAN+rVV10 was typically 35 to 45% narrower than by G₀W₀ in our tests."], "structure": {"cell": {"a": 8.592, "b": 9.296, "c": 9.347, "alpha": 69.95, "beta": 81.54, "gamma": 72.56}, "sites": [["N", "2i", 0.2028, 0.1864, 0.058], ["H", "2i", 0.041, 0.2624, 0.4238], ["H", "2i", 0.1303, 0.4123, 0.4233], ["H", "2i", 0.1094, 0.1365, 0.8939], ["H", "2i", 0.0885, 0.4, 0.7016], ["H", "2i", 0.1782, 0.6033, 0.7659], ["H", "2i", 0.1957, 0.2171, 0.5498], ["H", "2i", 0.2818, 0.5294, 0.0228], ["H", "2i", 0.3954, 0.9401, 0.4597], ["H", "2i", 0.4372, 0.4608, 0.23], ["H", "2i", 0.4068, 0.7139, 0.7713], ["H", "2i", 0.4417, 0.1831, 0.7297], ["H", "2i", 0.4902, 0.6802, 0.5973], ["H", "2i", 0.4777, -0.0096, 0.878], ["Ru", "2i", 0.222, 0.9513, 0.2243], ["Si", "2i", 0.3222, 0.2293, 0.2965], ["C", "2i", 0.0047, 0.0336, 0.3009], ["C", "2i", 0.1337, 0.375, 0.8121], ["C", "2i", 0.1543, 0.2867, 0.4347], ["C", "2i", 0.1458, 0.2266, 0.9194], ["C", "2i", 0.1834, 0.4868, 0.8479], ["C", "2i", 0.2261, 0.8598, 0.0695], ["C", "2i", 0.2419, 0.445, 0.9913], ["C", "2i", 0.2473, 0.7529, 0.3724], ["C", "2i", 0.2494, 0.2951, 0.0966], ["C", "2i", 0.3902, 0.0118, 0.3401], ["C", "2i", 0.4812, 0.9378, 0.2315], ["C", "2i", 0.4808, 0.333, 0.2882], ["O", "2i", 0.1248, 0.9176, 0.6524], ["O", "2i", 0.2288, 0.7985, -0.0197], ["O", "2i", 0.2645, 0.6295, 0.4632]], "relaxed_in": "r²SCAN+rVV10", "starting_structure": "a measured one from the Crystallography Open Database"}, "values": {"refractive_index_at_long_wavelengths": 1.83, "electronic_permittivity": 3.34, "refractive_index_at_589_nm": 1.88, "refractive_index_at_589_nm_by_polarisation": {"at 32° from a": 1.8, "at 52° from b": 1.89, "at 37° from c": 1.96}, "birefringence_at_long_wavelengths": 0.143, "birefringence_at_589_nm": 0.161, "abbe_number": 20, "onset_of_direct_absorption_at_1_per_μm_eV": 3.65, "onset_above_band_gap_eV": 0.13, "onset_of_direct_absorption_at_10_per_μm_eV": 4.55, "direct_absorption_at_589_nm_per_μm": 0, "efficiency_of_an_ideal_solar_cell_0.5_μm_thick_by_direct_absorption_percent": 0.7}, "ground_state": {"method": "r²SCAN+rVV10", "program": "dft", "energy_above_hull_meV_per_atom": 320, "magnetic_order": "none"}, "notes_on_the_results": {"notes": ["Every transition is moved up by 0.80 eV, which makes the least direct gap 3.56 eV, as in HSE06. The band gap in HSE06 is 3.53 eV, and without phonons nothing is absorbed between the two.", "The transition across r²SCAN+rVV10's least direct gap, at the zone-boundary point k = (0.5, 0.5, 0.5), is weak: its Kane energy 2|p|²/m is 0.04 eV, as a mean over polarisations. The first transition at that point whose mean Kane energy is 1 eV or more lies 1.54 eV higher.", "Some polarisation reaches 1 per μm at 3.56 eV, and at 4.04 eV all of them do, a spread of 0.49 eV. The first polarisation lies at 57° from a and the last at 27° from c, 42° apart. In between, the strongest absorption falls back to 0.03 per μm, at 3.97 eV.", "Up to 11 eV, the mean ε₂, smoothed by 0.1 eV, has peaks of 3.6 at 5.3 eV, 5.6 at 6.5 eV and 1.6 at 9.2 eV.", "The remaining notes are on the crystal's structure and ground state.", "Its volume ends 10% smaller than in the measured structure from which it began. The calculation leaves out thermal and zero-point expansion."]}, "run_times": {"this_property": ["HSE06 single point with band energies (62 atoms, 12 k-points, bands at 7 k-points): 40 s on 32 vCPUs (Intel Xeon).", "r²SCAN+rVV10 single point with independent-particle optics (62 atoms, 36 k-points, 271 bands, k·p interpolation between the k-points): 45 s on 16 vCPUs (AMD EPYC).", "r²SCAN+rVV10 single point with independent-particle optics (62 atoms, 36 k-points, 1 k-point for the optics, 99 empty bands): 61 s on 16 vCPUs (AMD EPYC).", "Together these used 50 vCPU-minutes."]}}